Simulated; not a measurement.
{"formula": "Ba3Ti4Ta4O21", "space_group": "C2/c", "property": "band gap", "method": {"name": "HSE06, without phonons or spin–orbit coupling, but for the values that name the coupling", "program": "dft", "known_error": "In our tests on 25 oxides of early transition metals to which it gave 2 to 4 eV, HSE06 missed the measured gap, mostly an edge of absorption, by 0.4 eV on average, and was usually too wide."}, "notes": ["The change that spin–orbit coupling makes to the gap is from HSE06 made self-consistent with it."], "structure": {"cell": {"a": 15.644, "b": 9.068, "c": 11.791, "beta": 90.06}, "sites": [["Ba", "4e", 0, 0.0904, 0.25], ["Ba", "8f", 0.2, 0.2953, 0.7503], ["Ti", "8f", -0.0001, 0.2536, 0.9038], ["Ti", "8f", 0.1228, 0.3751, 0.4067], ["Ta", "8f", 0.1194, 0.3785, 0.0931], ["Ta", "8f", 0.1657, 0.0042, 0.4997], ["O", "4e", 0, 0.7093, 0.25], ["O", "8f", -0.0002, 0.2946, 0.4263], ["O", "8f", 0.0833, 0.1029, 0.902], ["O", "8f", 0.0857, 0.1044, 0.6019], ["O", "8f", 0.1013, 0.3991, 0.5732], ["O", "8f", 0.101, 0.3982, 0.9253], ["O", "8f", 0.1008, 0.3993, 0.2519], ["O", "8f", 0.1557, 0.1744, 0.3976], ["O", "8f", 0.1579, 0.1739, 0.1011], ["O", "8f", 0.2395, 0.426, 0.4023], ["O", "8f", 0.2413, 0.4272, 0.1013]], "relaxed_in": "r²SCAN", "starting_structure": "a calculated one from the Materials Project"}, "values": {"band_gap_eV": 3.8, "gap_type": "direct", "valence_top_at": "Γ", "conduction_bottom_at": "Γ", "least_direct_gap_eV": 3.8, "band_gap_with_spin_orbit_eV": 3.8, "least_direct_gap_with_spin_orbit_eV": 3.8}, "ground_state": {"method": "r²SCAN", "program": "dft", "energy_above_hull_meV_per_atom": 0, "band_gap_eV": 2.73, "band_gap_with_spin_orbit_eV": 2.73, "magnetic_order": "none"}, "run_times": {"this_property": ["HSE06 single point with band energies (64 atoms, 16 k-points, bands at 3 k-points): 2.8 min on 32 vCPUs (Intel Xeon).", "HSE06 single point (64 atoms, 9 k-points): 58 s on 32 vCPUs (Intel Xeon).", "HSE06+SOC single point (64 atoms, 9 k-points): 5.2 min on 32 vCPUs (Intel Xeon).", "Together these used 4.8 vCPU-hours."]}}